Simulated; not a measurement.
{"formula": "FeNiPd", "space_group": "I4mm", "property": "plasma frequency and Fermi velocity", "method": {"name": "r²SCAN", "program": "The DFT code and BoltzTraP2 26.3.1", "known_error": "In our tests on 28 metals, its plasma frequencies missed the measured ones by 13% in the median and were mostly too high, most of all in the magnets Fe and FeSn, at 1.7 and 2.6 times the measured."}, "notes": ["BoltzTraP2 interpolated the bands from 456 irreducible k-points. The sums over the Fermi surface are at 300 K, without spin–orbit coupling. The plasma frequency is Drude's, unscreened. All electrons are taken to have one mean free path λ, which isn't calculated. Correlations that make electrons heavier are left out.", "These are the figures of the magnetic order that is given, and can change much with that order.", "The remaining notes are on the crystal's structure and ground state.", "r²SCAN puts the magnetic metals Cr, Fe and Co too low in energy beside many of their compounds, so one that has been made can seem unstable, most of all where that element is among its competing phases.", "r²SCAN can give a metal moments that are too large, or that the real one lacks, and can choose the wrong order."], "structure": {"cell": {"a": 2.657, "c": 10.713}, "sites": [["Fe", "2a", 0, 0, 0], ["Ni", "2a", 0, 0, 0.3495], ["Pd", "2a", 0, 0, 0.6755]], "relaxed_in": "r²SCAN", "starting_structure": "a calculated one from the Alexandria database"}, "values": {"plasma_frequency_eV": 6.5, "rms_fermi_velocity_1e5_m_per_s": 5.65, "resistivity_times_mean_free_path_1e-16_ohm_m2": 7.82, "lowest_plasma_frequency_eV": 5.72, "highest_plasma_frequency_eV": 6.85, "resistivity_times_mean_free_path_along_best_axis_1e-16_ohm_m2": 6.31, "resistivity_times_mean_free_path_along_worst_axis_1e-16_ohm_m2": 15.0, "spin_polarisation_of_current_percent": 41}, "ground_state": {"method": "r²SCAN", "program": "dft", "energy_above_hull_meV_per_atom": 70, "magnetic_order": "ferromagnetic"}, "notes_on_the_results": {"notes": ["The plasma frequency is 6.85 eV in the ab plane and 5.72 along c, with a root mean square of 6.50.", "The resistivity times λ is 6.31 × 10⁻¹⁶ Ω m² in the ab plane and 15.0 along c, with a harmonic mean of 7.82.", "The mean plasma frequency is 5.45 eV for the majority spin and 3.54 eV for the minority spin, which add in squares. In these sums the two spins have 0.14 and 0.50 states per eV and atom, with root-mean-square velocities of 10.2 and 3.47 × 10⁵ m/s. With one relaxation time, the current's spin polarisation is 41%, in favour of the majority spin."]}, "run_times": {"this_property": ["r²SCAN single point with band energies, 2 runs (3 atoms, 6,561 k-points, spin-polarised): 56 s (bands at 320 k-points) and 62 s (bands at 161 k-points) on 4 vCPUs (Intel Xeon).", "r²SCAN single point with band energies (3 atoms, 6,561 k-points, bands at 456 k-points, spin-polarised): 12 s on 16 vCPUs (AMD EPYC).", "BoltzTraP2, band interpolation and Boltzmann transport, 2 runs (3 atoms, 10 bands): 18 s (161 irreducible k-points) and 18 s (456 irreducible k-points) on 4 vCPUs (AMD EPYC).", "Together these used 13 vCPU-minutes."]}}